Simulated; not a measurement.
{"formula": "Mg3Al14O24", "space_group": "Cm", "property": "point defect", "of": {"defect": "interstitial Al"}, "method": {"name": "DD-RSH-CAM supercell at one k-point, with the atoms held where r²SCAN left them after a search in PBEsol, and corrected for its size", "program": "VASP 6.6.1, with our DFT code for the band gap and the permittivities, and pydefect 0.10.1 for the correction", "known_error": "This sort of defect wasn't checked systematically, but donors' levels deeper than 0.1 eV were 0.4 eV from measured ones on average, and anion vacancies' 0.2 eV."}, "notes": ["Charges from +3 to +1 were calculated, in a supercell of 82 atoms whose images lie 9.7 Å apart. There, at one mean-value k-point, away from Γ, VASP relaxed seven defect structures with PBEsol, and then, with r²SCAN, the best at each charge that the defect held. A relaxation stops, often at its first step in the second functional, once it is predicted to gain under 4 meV more in the first or 8 meV in the second, and that gain is counted. One that runs out of steps may have up to 50 meV left. The size correction (after Kumagai and Oba) uses a static permittivity of 8.1 to 8.6 by axis.", "Only its likeliest places were calculated, so a lower one may have been missed.", "The remaining notes are on the crystal's structure and ground state.", "The gap in r²SCAN is typically 20 to 30% too narrow, by our tests."], "caution": "Some of these results are doubtful; see the notes after them.", "structure": {"cell": {"a": 18.573, "b": 5.679, "c": 8.019, "beta": 114.62}, "sites": [["Mg", "2a", 0, 0, 0], ["Mg", "2a", 0.1724, 0, 0.4174], ["Mg", "2a", 0.5067, 0, 0.755], ["Al", "2a", 0.0913, 0, 0.7106], ["Al", "2a", 0.3333, 0, 0.3383], ["Al", "2a", 0.4166, 0, 0.0467], ["Al", "2a", 0.588, 0, 0.2076], ["Al", "2a", 0.668, 0, 0.672], ["Al", "2a", 0.752, 0, 0.3736], ["Al", "2a", 0.8396, 0, 0.0851], ["Al", "2a", 0.9195, 0, 0.5448], ["Al", "4b", 0.004, 0.2481, 0.3804], ["Al", "4b", 0.1732, 0.2453, 0.0374], ["Al", "4b", 0.3337, 0.242, 0.7231], ["O", "2a", 0.0773, 0, 0.462], ["O", "2a", 0.0963, 0, 0.953], ["O", "2a", 0.2467, 0, 0.1356], ["O", "2a", 0.2669, 0, 0.6333], ["O", "2a", 0.4134, 0, 0.8079], ["O", "2a", 0.4235, 0, 0.2989], ["O", "2a", 0.5816, 0, 0.4526], ["O", "2a", 0.5979, 0, 0.9872], ["O", "2a", 0.7517, 0, 0.1263], ["O", "2a", 0.7557, 0, 0.6238], ["O", "2a", 0.9064, 0, 0.7604], ["O", "2a", 0.9242, 0, 0.3048], ["O", "4b", 0.0005, 0.2216, 0.608], ["O", "4b", 0.0052, 0.2798, 0.151], ["O", "4b", 0.1614, 0.2519, 0.7937], ["O", "4b", 0.1711, 0.2807, 0.279], ["O", "4b", 0.3358, 0.2706, 0.4615], ["O", "4b", 0.3471, 0.2528, 0.9654]], "relaxed_in": "r²SCAN", "starting_structure": "a calculated one from the Materials Project"}, "values": {"stable_charges": null, "transition_levels": null}, "ground_state": {"method": "r²SCAN", "program": "our DFT code", "energy_above_hull_meV_per_atom": 21, "magnetic_order": "none"}, "notes_on_the_results": {"notes": ["VASP then ran DD-RSH-CAM on three of the defect's structures and on the perfect cell, with the atoms held. Those are the states that were stable in r²SCAN or might become so, and the hybrid hasn't tested any other charge. The valence-band top is the perfect cell's highest level, moved by r²SCAN's step from its k-point to the true top, and the gap of 8.6 eV is DD-RSH-CAM's by our DFT code. DD-RSH-CAM's share of exact exchange falls from 100% at short range to 34% at long range, which is the inverse of the crystal's electronic permittivity, and is half way between at 0.3 Å.", "Its levels in DD-RSH-CAM aren't settled, since not every run finished soundly.", "Counting from the valence-band top, the study from r²SCAN's energies, in HSE06's gap of 6.4 eV, has (+3/+2) not settled; (+2/+1) not settled; (+1/0) shallow, about 0.078 eV from the conduction-band bottom by a hydrogen-like model. Not all of that study's levels are settled.", "These further numbers aren't settled. DD-RSH-CAM has only a state at a charge of +3, and so no level."]}, "run_times": {"this_property": ["Our DFT code, r²SCAN DFPT permittivity and Born charges with their ground state (41 atoms, 24 k-points, further k-points of its own for the field's response): 80 s on 4 vCPUs (Intel Xeon 6975P-C).", "Our DFT code, RPA@r²SCAN dielectric matrix at one q-point with its ground state (41 atoms, 3 k-points, 1,604 empty bands, 150 eV screening cutoff): 74 s on 16 vCPUs (AMD EPYC).", "Our DFT code, DD-RSH-CAM single point (41 atoms, 16 k-points): 69 s on 16 vCPUs (AMD EPYC).", "Our DFT code, r²SCAN single point (41 atoms, 24 k-points): 41 s on 4 vCPUs (Intel Xeon).", "Our DFT code, HSE06 single point (41 atoms, 16 k-points): 83 s on 16 vCPUs (AMD EPYC).", "Our DFT code, r²SCAN single point with band energies (41 atoms, 48 k-points, bands at 4 k-points): 14 s on 16 vCPUs (AMD EPYC).", "Our DFT code, r²SCAN DFPT Γ-point phonons, permittivity and Born charges with their ground state (41 atoms, 24 k-points, further k-points of its own for the field's response): 1.9 min on 16 vCPUs (AMD EPYC).", "pydefect, finite-size charge corrections, 15 runs: 2 to 3 s each on 4 vCPUs (AMD EPYC), summing to 32 s.", "Its runs, timed or not, include those on the perfect crystal, and the semilocal search for the defect's structures."]}}